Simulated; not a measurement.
{"formula": "PmSc(BO3)2", "space_group": "R-3", "property": "refractive index and optical absorption", "method": {"name": "r²SCAN by independent particles, moved to HSE06's gap, without excitons, local fields, phonons or spin–orbit coupling", "program": "our DFT code", "known_error": "We have no test with 4f electrons held in the core, and in our tests on 54 other crystals with direct gaps over 1.2 eV, it missed the refractive index measured below the gap by 3% on average."}, "notes": ["The 4f electrons of Pm are held in the core, so every transition from or to them is missing, and the real crystal can absorb light below these onsets.", "The onsets share the error of HSE06's gap. In our tests on 19 crystals other than halides to which it gave over 6 eV, HSE06 missed the measured gap, mostly an edge of absorption, by 0.65 eV on average, and was usually too narrow.", "Coordinates of k are in the reciprocal axes of the conventional cell.", "The remaining notes are on the crystal's structure and ground state.", "Pm is calculated as trivalent, with its 4f electrons held in the core, so their moment and levels are left out. Its PAW file is pslibrary's, regenerated with an added f projector that was set by agreement with VASP.", "The gap in r²SCAN is usually too narrow, but the 4f levels that are left out, above all Pr's and Tb's, can really lie inside a wide gap, and make the real one narrower still."], "values": {"refractive_index_at_long_wavelengths": 1.79, "electronic_permittivity": 3.19, "refractive_index_at_589_nm": 1.81, "refractive_index_at_589_nm_by_polarisation": {"across c": 1.83, "along c": 1.77}, "birefringence_at_long_wavelengths": 0.058, "birefringence_at_589_nm": 0.06, "abbe_number": 55, "onset_of_direct_absorption_at_1_per_μm_eV": 6.53, "onset_above_band_gap_eV": 0.03, "onset_of_direct_absorption_at_10_per_μm_eV": 7.02, "direct_absorption_at_589_nm_per_μm": 0, "efficiency_of_an_ideal_solar_cell_0.5_μm_thick_by_direct_absorption_percent": 0.0}, "structure": {"cell": {"a": 4.929, "c": 16.264}, "sites": [["Pm", "3a", 0, 0, 0], ["Sc", "3b", 0, 0, 0.5], ["B", "6c", 0, 0, 0.2428], ["O", "18f", 0.0321, 0.2939, 0.2446]], "relaxed_in": "r²SCAN", "starting_structure": "a calculated one from the Alexandria database"}, "ground_state": {"method": "r²SCAN", "program": "our DFT code", "energy_above_hull_meV_per_atom": 16, "magnetic_order_without_4f_moments": "none"}, "notes_on_the_results": {"notes": ["Every transition is moved up by 1.38 eV, which makes the least direct gap 6.50 eV, as in HSE06. That is also its band gap.", "The transition across r²SCAN's least direct gap, at the zone-boundary point k = (0, 0.5, 1), is weak: its Kane energy 2|p|²/m is 0.27 eV, as a mean over polarisations (0.07 across c and 0.68 along c). The first transition at that point whose mean Kane energy is 1 eV or more lies 2.35 eV higher.", "Some polarisation reaches 1 per μm at 6.50 eV, and at 6.81 eV all of them do, a spread of 0.31 eV. By axis, it is first reached at 6.81 eV across c and 6.50 eV along c.", "Up to 14 eV, the mean ε₂, smoothed by 0.1 eV, has peaks of 3.8 at 8.2 eV, 4.1 at 8.9 eV and 4.6 at 11.5 eV."]}, "run_times": {"this_property": ["Our DFT code, HSE06 single point (10 atoms, 4×4×4 k-mesh): 7 s on 16 vCPUs (AMD EPYC).", "Our DFT code, r²SCAN single point with independent-particle optics (10 atoms, 196 k-points, 69 bands, k·p interpolation between the k-points): 14 s on 4 vCPUs (AMD EPYC).", "Our DFT code, r²SCAN single point with independent-particle optics (10 atoms, 196 k-points, 1 k-point for the optics, 28 empty bands): 5 s on 4 vCPUs (AMD EPYC).", "Together these used 3.1 vCPU-minutes."]}}